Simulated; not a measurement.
{"formula": "K2PbCoO4", "space_group": "I-4", "property": "effective masses", "method": {"name": "r²SCAN+U without spin–orbit coupling or phonons, as the bare bands' conductivity masses, averaged over each edge's carriers at 300 K", "program": "The DFT code and BoltzTraP2 26.3.1", "known_error": "We have no test on magnets, whose masses depend strongly on the functional and the U."}, "notes": ["A carrier's mass is the harmonic mean over directions.", "The distance to the next band is the least at one k-point, among the states within 0.1 eV of the edge.", "A density-of-states mass is that of one band with both spins which would hold as many carriers.", "The moments are held in their order, which a real crystal may have lost at 300 K. Another order, even of nearly the same energy, can halve or double a heavy mass.", "These masses can depend strongly on the U, and with the same U two codes differed by a quarter in one of our tests. Real carriers in such a crystal may hop as small polarons, which are left out.", "Coordinates of k are in the reciprocal axes of the conventional cell.", "The remaining notes are on the crystal's structure and ground state.", "In our tests on oxides, the gap in r²SCAN with a U missed measured ones by 0.5 eV on average, and was about as often too wide as too narrow.", "r²SCAN+U can choose the wrong magnetic order, or give one to a crystal that really has none."], "caution": "Some of these results are doubtful; see the notes after them.", "structure": {"cell": {"a": 6.033, "c": 7.433}, "sites": [["K", "2a", 0, 0, 0], ["K", "2c", 0, 0.5, 0.25], ["Pb", "2b", 0, 0, 0.5], ["Co", "2d", 0, 0.5, 0.75], ["O", "8g", 0.1611, 0.2518, 0.6433]], "relaxed_in": "r²SCAN+U (U = 2.3 eV on Co)", "starting_structure": "a calculated one from the Alexandria database"}, "values": {"electron_mass_mₑ": 0.36, "electron_masses_by_direction_mₑ": {"in the ab plane": 0.49, "along c": 0.24}, "electron_density_of_states_mass_mₑ": 0.23, "effective_density_of_conduction_states_at_300_K_per_cm3": 2.8e+18, "conduction_bottom_at": "Γ", "distance_to_the_next_conduction_band_of_its_spin_eV": 4.89, "distance_to_the_conduction_bottom_of_the_other_spin_eV": 0.15, "hole_mass_mₑ": 2.4, "hole_masses_by_direction_mₑ": {"in the ab plane": 1.7, "along c": 12}, "hole_density_of_states_mass_mₑ": 4.7, "effective_density_of_valence_states_at_300_K_per_cm3": 2.5e+20, "valence_top_at": "zone-boundary point k = (0.5, 0.5, 0.5)", "distance_to_the_next_valence_band_of_its_spin_eV": 0.33, "distance_to_the_valence_top_of_the_other_spin_eV": 0.03}, "ground_state": {"method": "r²SCAN+U", "program": "dft", "energy_above_hull_meV_per_atom": 56, "magnetic_order": "ferromagnetic"}, "notes_on_the_results": {"notes": ["The gap of these bands, 0.50 eV, is well under HSE06's, 1.13, but HSE06 can overstate the gaps of such compounds, so either may be the nearer.", "The real crystal may be a metal, without these band edges."]}, "run_times": {"this_property": ["r²SCAN+U single point with band energies, 6 runs (8 atoms, 432 k-points, spin-polarised): from 9 s (bands at 56 k-points) to 42 s (bands at 320 k-points) on 16 vCPUs, summing to 2.9 min.", "r²SCAN+U single point with band energies (8 atoms, 432 k-points, bands at 1 k-point, spin-polarised): 77 s on 4 vCPUs (Intel Xeon).", "BoltzTraP2, band interpolation and Boltzmann transport (8 atoms, 5 bands, 633 irreducible k-points): 33 s on 4 vCPUs (Intel Xeon).", "Together these used 54 vCPU-minutes."]}}